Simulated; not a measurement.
{"formula": "VPdCu", "space_group": "P4/nmm", "property": "plasma frequency and Fermi velocity", "method": {"name": "r²SCAN", "program": "The DFT code and BoltzTraP2 26.3.1", "known_error": "In our tests on 28 metals, its plasma frequencies missed the measured ones by 13% in the median and were mostly too high, most of all in the magnets Fe and FeSn, at 1.7 and 2.6 times the measured."}, "notes": ["BoltzTraP2 interpolated the bands from 576 irreducible k-points. The sums over the Fermi surface are at 300 K, without spin–orbit coupling. The plasma frequency is Drude's, unscreened. All electrons are taken to have one mean free path λ, which isn't calculated. Correlations that make electrons heavier are left out.", "These are the figures of the magnetic order that is given, and can change much with that order.", "The remaining notes are on the crystal's structure and ground state.", "r²SCAN can give a metal moments that are too large, or that the real one lacks, and can choose the wrong order."], "caution": "The crystal's structure or ground state is in some doubt; see the notes after the results.", "values": {"plasma_frequency_eV": 4.56, "rms_fermi_velocity_1e5_m_per_s": 4.35, "resistivity_times_mean_free_path_1e-16_ohm_m2": 11.2, "lowest_plasma_frequency_eV": 3.96, "highest_plasma_frequency_eV": 4.84, "resistivity_times_mean_free_path_along_best_axis_1e-16_ohm_m2": 9.98, "resistivity_times_mean_free_path_along_worst_axis_1e-16_ohm_m2": 15.0, "spin_polarisation_of_current_percent": 9}, "structure": {"origin_choice": 2, "cell": {"a": 3.008, "c": 8.812}, "sites": [["V", "2c", 0.25, 0.25, 0.0821], ["Pd", "2c", 0.25, 0.25, 0.7462], ["Cu", "2c", 0.25, 0.25, 0.4312]], "relaxed_in": "r²SCAN", "starting_structure": "a calculated one from the Alexandria database"}, "ground_state": {"method": "r²SCAN", "program": "dft", "energy_above_hull_meV_per_atom": 43, "magnetic_order": "ferromagnetic", "kind_of_order_is_decided_in_this_method": false}, "notes_on_the_results": {"notes": ["The plasma frequency is 4.84 eV in the ab plane and 3.96 along c, with a root mean square of 4.56.", "The resistivity times λ is 9.98 × 10⁻¹⁶ Ω m² in the ab plane and 15.0 along c, with a harmonic mean of 11.2.", "The mean plasma frequency is 3.37 eV for the majority spin and 3.08 eV for the minority spin, which add in squares. In these sums the two spins have 0.35 and 0.21 states per eV and atom, with root-mean-square velocities of 4.07 and 4.79 × 10⁵ m/s. With one relaxation time, the current's spin polarisation is 9%, in favour of the majority spin.", "The remaining notes are on the crystal's structure and ground state.", "The magnetic order is undecided, since the lowest states are too close to rank with confidence."]}, "run_times": {"this_property": ["r²SCAN single point with band energies (6 atoms, 1,024 k-points, bands at 105 k-points, spin-polarised): 32 s on 4 vCPUs (AMD EPYC).", "r²SCAN single point with band energies, 4 runs (6 atoms, 1,024 k-points, spin-polarised): from 15 s (bands at 320 k-points) to 21 s (bands at 576 k-points) on 16 vCPUs (AMD EPYC), summing to 69 s.", "BoltzTraP2, band interpolation and Boltzmann transport, 3 runs (6 atoms): from 9 s (10 bands, 105 irreducible k-points) to 13 s (12 bands, 234 irreducible k-points) on 4 vCPUs (Intel Xeon), summing to 34 s.", "Together these used 23 vCPU-minutes."]}}